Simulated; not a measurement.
{"formula": "Cs4Au7Sn2", "space_group": "R-3m", "property": "plasma frequency and Fermi velocity", "method": {"name": "r²SCAN", "program": "The DFT code and BoltzTraP2 26.3.1", "known_error": "In our tests on 28 metals, its plasma frequencies missed the measured ones by 13% in the median and were mostly too high, most of all in the magnets Fe and FeSn, at 1.7 and 2.6 times the measured."}, "notes": ["BoltzTraP2 interpolated the bands from 72 irreducible k-points. The sums over the Fermi surface are at 300 K, without spin–orbit coupling. The plasma frequency is Drude's, unscreened. All electrons are taken to have one mean free path λ, which isn't calculated. Correlations that make electrons heavier are left out."], "values": {"plasma_frequency_eV": 2.33, "rms_fermi_velocity_1e5_m_per_s": 5.33, "resistivity_times_mean_free_path_1e-16_ohm_m2": 51.8, "lowest_plasma_frequency_eV": 1.94, "highest_plasma_frequency_eV": 2.97, "resistivity_times_mean_free_path_along_best_axis_1e-16_ohm_m2": 34.7, "resistivity_times_mean_free_path_along_worst_axis_1e-16_ohm_m2": 68.8}, "structure": {"cell": {"a": 6.931, "c": 29.582}, "sites": [["Cs", "6c", 0, 0, 0.1865], ["Cs", "6c", 0, 0, 0.3149], ["Au", "3a", 0, 0, 0], ["Au", "18h", 0.1355, 0.8645, 0.0763], ["Sn", "6c", 0, 0, 0.4496]], "relaxed_in": "r²SCAN", "starting_structure": "a measured one from the Crystallography Open Database"}, "ground_state": {"method": "r²SCAN", "program": "dft", "energy_above_hull_meV_per_atom": 0, "magnetic_order": "none"}, "notes_on_the_results": {"notes": ["The plasma frequency is 1.94 eV in the ab plane and 2.97 along c, with a root mean square of 2.33. On their own k-mesh, these sums have 0.23 states per eV and atom at the Fermi level.", "The resistivity times λ is 68.8 × 10⁻¹⁶ Ω m² in the ab plane and 34.7 along c, with a harmonic mean of 51.8."]}, "run_times": {"this_property": ["r²SCAN single point with band energies, 3 runs (13 atoms, 108 k-points): from 9 s (bands at 28 k-points) to 33 s (bands at 320 k-points) on 16 vCPUs (AMD EPYC), summing to 58 s.", "BoltzTraP2, band interpolation and Boltzmann transport, 2 runs (13 atoms, 4 bands): 3 s (28 irreducible k-points) and 3 s (72 irreducible k-points) on 4 vCPUs (Intel Xeon).", "Together these used 16 vCPU-minutes."]}}